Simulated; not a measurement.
{"formula": "C4H4O4", "space_group": "Pc", "property": "effective masses", "method": {"name": "r²SCAN+rVV10 without spin–orbit coupling or phonons, as the bare bands' conductivity masses, averaged over each edge's carriers at 300 K", "program": "The DFT code and BoltzTraP2 26.3.1", "known_error": "We have no test on crystals of molecules or on bands as narrow as its electrons', whose masses depend strongly on the functional, and whose real carriers often hop as small polarons."}, "notes": ["A carrier's mass is the harmonic mean over directions.", "The distance to the next band is the least at one k-point, among the states within 0.1 eV of the edge.", "Values are capped at 50 mₑ. A heavier mass is only rough, and the interpolation's noise can make it far too light.", "Coordinates of k are in the reciprocal axes of the conventional cell.", "The remaining notes are on the crystal's structure and ground state.", "In a crystal of molecules, the gap in r²SCAN+rVV10 was typically 35 to 45% narrower than by G₀W₀ in our tests."], "values": {"electron_mass_mₑ": 3.4, "electron_masses_by_direction_mₑ": {"at 23° from a": 2.3, "at 9° from [101]": 3.6, "along b": 5.5}, "electron_density_of_states_mass_mₑ": 3.6, "effective_density_of_conduction_states_at_300_K_per_cm3": 1.7e+20, "conduction_bottom_at": "zone-boundary point k = (0.5, 0.5, 0)", "distance_to_the_next_conduction_band_eV": 0.08, "hole_mass_mₑ": 2.2, "hole_masses_by_direction_mₑ": {"at 19° from [101]": 1.3, "along b": 1.8, "at 25° from [10−1]": "over 50"}, "hole_density_of_states_mass_mₑ": 4.9, "effective_density_of_valence_states_at_300_K_per_cm3": 2.7e+20, "valence_top_at": "Γ", "distance_to_the_next_valence_band_eV": 0.09}, "structure": {"cell": {"a": 3.523, "b": 7.389, "c": 8.367, "beta": 99.68}, "sites": [["C", "2a", 0, 0.0276, 0], ["C", "2a", 0.0904, 0.3648, 0.0477], ["C", "2a", 0.1579, 0.1909, 0.0888], ["C", "2a", 0.8434, 0.4484, 0.906], ["H", "2a", 0.0116, 0.231, 0.5074], ["H", "2a", 0.2376, 0.4655, 0.1301], ["H", "2a", 0.3534, 0.1634, 0.201], ["H", "2a", 0.6974, 0.2139, 0.8119], ["O", "2a", 0.1319, 0.1222, 0.5711], ["O", "2a", 0.6625, 0.35, 0.7875], ["O", "2a", 0.7658, 0.0291, 0.8719], ["O", "2a", 0.8057, 0.3857, 0.3991]], "relaxed_in": "r²SCAN+rVV10", "starting_structure": "a measured one from the Crystallography Open Database"}, "ground_state": {"method": "r²SCAN+rVV10", "program": "dft", "energy_above_hull_meV_per_atom": 174, "magnetic_order": "none"}, "notes_on_the_results": {"notes": ["Holes, whose edge lies at Γ: 1.32 mₑ at 19° from [101], 1.75 along b and 79 at 25° from [10−1], with a harmonic mean of 2.24. Their density-of-states mass, with all bands and valleys, is 4.86 mₑ. At the edge's own wavevector, the next band lies 0.17 eV lower. Among the states within 0.1 eV of the edge, that vertical distance falls to about 0.09 eV.", "The remaining notes are on the crystal's structure and ground state.", "Its volume ends 7% smaller than in the measured structure from which it began. The calculation leaves out thermal and zero-point expansion."]}, "run_times": {"this_property": ["r²SCAN+rVV10 single point with band energies, 5 runs (24 atoms, 40 k-points): from 11 s (bands at 78 k-points) to 20 s (bands at 320 k-points) on 16 vCPUs (AMD EPYC), summing to 77 s.", "BoltzTraP2, band interpolation and Boltzmann transport (24 atoms, 8 bands, 588 irreducible k-points): 8 s on 4 vCPUs (AMD EPYC).", "Together these used 21 vCPU-minutes."]}}